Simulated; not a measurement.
{"formula": "V3CoRh6", "space_group": "P2_1/m", "property": "magnetic ground state among collinear orders", "method": {"name": "r²SCAN", "program": "dft", "known_error": "On metals of V to Ni other than oxides and halides in our tests, it told rightly whether a magnet has a net moment or is an antiferromagnet in 82 of 96, made strong magnets' net moments 14% too large on average, and gave moments to 13 of 22 that have no magnetic order. Its competing phases and elements may have used any of our builds. Put on one zero, their energies agreed within 0.13 meV per atom in nine of ten, but about one magnetic run in fifty ended in another state."}, "notes": ["The moments are spins alone, and a site's is that within a sphere whose radius is about 0.4 of its atom's shortest bond.", "A label such as V1 counts that element's sites, in the structure's order.", "The polarisation is averaged over about 0.1 eV.", "Moments that are too large can reverse the polarisation's sign, as they do in iron.", "r²SCAN puts the magnetic metals Cr, Fe and Co too low in energy beside many of their compounds, so one that has been made can seem unstable, most of all where that element is among its competing phases.", "In our tests r²SCAN made most magnetic metals' net moments too large, a few by over half. A weak moment can be several times too large, and even a large one may not be real."], "caution": "Some of these results are doubtful; see the notes after them.", "values": {"magnetic_order": "ferrimagnetic", "kind_of_order_is_decided_in_this_method": true, "net_moment_μB_per_formula_unit": 0.1, "magnetisation_T": 0.009, "site_moments_μB": {"V1": 1.02, "V2": 0.56, "V3": 1.05, "Co": -1.96, "Rh1": -0.24, "Rh2": -0.27, "Rh3": -0.16, "Rh4": -0.18, "Rh5": -0.15, "Rh6": -0.15}, "spin_polarisation_at_fermi_level_percent": 14, "list_of_orders": [{"order": "the ground state's order (spins opposed in none of the Co–Co pairs at 2.57 Å, all of the Co–V1 pairs at 2.62 Å, none of the V3–V3 pairs at 3.54 Å and none of the V1–V1 pairs at 4.62 Å)", "energy_meV_per_magnetic_atom": -30}, {"order": "spins opposed in none of the Co–Co pairs at 2.57 Å, none of the Co–V1 pairs at 2.62 Å, none of the V3–V3 pairs at 3.54 Å and all of the V1–V1 pairs at 4.62 Å (0.5 μB on V)", "energy_meV_per_magnetic_atom": -0.7}, {"order": "parallel spins (0.5 μB on V)", "energy_meV_per_magnetic_atom": 0}, {"order": "spins opposed in all of the Co–Co pairs at 2.57 Å, none of the Co–V1 pairs at 2.62 Å, none of the V3–V3 pairs at 3.54 Å and all of the V1–V1 pairs at 4.62 Å (0.8 μB on V)", "energy_meV_per_magnetic_atom": 7.6}]}, "structure": {"cell": {"a": 7.124, "b": 4.253, "c": 9.326, "beta": 109.97}, "sites": [["V", "2e", 0.0897, 0.25, 0.2331], ["V", "2e", 0.2979, 0.25, 0.0257], ["V", "2e", 0.6866, 0.25, 0.6249], ["Co", "2e", 0.9051, 0.25, 0.4359], ["Rh", "2e", 0.0854, 0.25, 0.7229], ["Rh", "2e", 0.2875, 0.25, 0.5276], ["Rh", "2e", 0.4953, 0.25, 0.3284], ["Rh", "2e", 0.4977, 0.25, 0.8352], ["Rh", "2e", 0.7052, 0.25, 0.1358], ["Rh", "2e", 0.8926, 0.25, 0.9276]], "relaxed_in": "r²SCAN", "starting_structure": "a calculated one from the Alexandria database"}, "ground_state": {"method": "r²SCAN", "program": "dft", "energy_above_hull_meV_per_atom": 37}, "notes_on_the_results": {"notes": ["By their coarse meshes of k-points, the list's energies can be several meV off.", "Spins are parallel out to 2.58 Å, and opposed in all of the Co–V1 pairs at 2.65 Å and in none of the V1–V3 pairs at 2.72 Å.", "This is the lowest state found from 13 collinear starts. The list's distances and energies, per V or Co atom, are from rougher runs with fewer k-points, on the structure relaxed from parallel spins. With the two compared states relaxed and with the full k-points, this state lies 32 meV per V or Co atom below parallel spins. The list leaves out further states, from +0.7 up."]}}